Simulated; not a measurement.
{"formula": "Au8Sn2Bi", "space_group": "C2/m", "property": "relaxed structure and formation energy", "method": {"name": "r²SCAN", "program": "our DFT code", "known_error": "On alloys and other crystals with few anions or none in our tests, it missed measured formation enthalpies by 0.05 eV per atom and volumes by 1.5% on average. Its competing phases and elements may have used any of our builds. Put on one zero, their energies agreed within 0.13 meV per atom in nine of ten, but about one magnetic run in fifty ended in another state."}, "notes": ["DFT took every step of the relaxation. No distortion of lower symmetry was looked for, except any that an order of spins or orbitals brings, so the crystal may be unstable against one.", "The values with spin–orbit coupling rest on a further run, with no atom moved. All the others leave it out. In our tests on six compounds, our DFT code and VASP differed by 0.01 eV per atom on average in the coupling's effect on the formation energy.", "The hull is built from a list of measured and predicted phases of these elements, in the same method. Most of those were relaxed by a learned potential and then loosely by DFT, which in a few left the potential's cell as it was.", "In our tests the cohesive energies of 22 transition metals missed by 0.4 eV per atom on average, and a compound carries its elements' errors in proportion.", "Without spin–orbit coupling, which lowers free atoms of Tl, Pb, Bi and Po, the cohesive energy is too high.", "The states at the Fermi level are averaged over about 0.1 eV.", "A label such as Au1 counts that element's sites, in the structure's order.", "The formation energy is relative to fcc Au, grey Sn and rhombohedral Bi.", "Our list of phases has no other structure of this formula, so none was compared.", "r²SCAN puts grey tin, the reference for Sn, about 0.1 eV per atom too far below white tin, the metal (against the real difference in Mehl et al., arXiv:2010.07168). So a metal's formation energy can be about 0.1 eV too high for each Sn atom, as our fit to measured intermetallics also finds, with a wide scatter. That changes its energy above the hull only where elemental Sn is a competing phase."], "caution": "Some of these results are doubtful; see the notes after them.", "values": {"formation_energy_eV_per_atom": 0.018, "energy_above_hull_meV_per_atom": 69, "cohesive_energy_eV_per_atom": 3.27, "band_gap_eV": 0.0, "states_at_fermi_level_per_eV_per_atom": 0.37, "unenhanced_sommerfeld_coefficient_mJ_per_K2_per_mol_of_atoms": 0.88, "density_g_per_cm3": 14.63, "volume_Å3_per_atom": 20.86, "magnetic_order": "none", "formation_energy_with_spin_orbit_eV_per_atom": 0.031, "band_gap_with_spin_orbit_eV": 0.0, "states_at_fermi_level_with_spin_orbit_per_eV_per_atom": 0.38, "dimensions_of_bonding": 3, "is_polar": false, "nearest_neighbours_Å": {"Au–Au": 2.71, "Au–Sn": 2.84, "Au–Bi": 3.07}, "neighbours": {"Au1": "5 Au (1 at 2.71, 2 at 2.84 and 2 at 2.86 Å) and 2 Sn at 2.85 Å", "Au2": "6 Au (1 at 2.80, 3 at 2.83 and 2 at 2.87 Å) and 2 Sn at 2.84 Å", "Au3": "4 Au (1 at 2.80, 2 at 2.86 and 1 at 2.90 Å), 3 Sn (2 at 2.89 and 1 at 2.96 Å) and 2 Bi at 3.14 Å", "Au4": "6 Au at 2.83 to 2.90 Å, 1 Sn at 2.94 Å and 2 Bi at 3.07 Å", "Sn": "8 Au at 2.84 to 2.96 Å", "Bi": "8 Au (4 at 3.07 and 4 at 3.14 Å)"}, "shortest_distances_of_other_pairs_Å": {"Sn–Sn": 3.79, "Bi–Bi": 3.79}, "lowest_mixture_of_other_formulas": [{"formula": "Au", "share_of_atoms": 0.455}, {"formula": "Au2SnBi", "space_group": "Pmmn", "share_of_atoms": 0.364, "formation_energy_eV_per_atom": -0.075, "structure_is_from": "Alexandria"}, {"formula": "AuSn", "space_group": "P6_3/mmc", "share_of_atoms": 0.182, "formation_energy_eV_per_atom": -0.13, "structure_is_from": "the Materials Project"}], "energy_above_that_mixture_meV_per_atom": 69, "lower_form_from_a_second_start": {"space_group": "C2/m", "cell": {"a": 13.053, "b": 3.558, "c": 11.282, "beta": 117.8}, "sites": [["Au", "4i", 0.0484, 0, 0.4066], ["Au", "4i", 0.2912, 0, 0.9258], ["Au", "4i", 0.3683, 0, 0.732], ["Au", "4i", 0.3974, 0, 0.2025], ["Sn", "4i", 0.3202, 0, 0.3876], ["Bi", "2a", 0, 0, 0]]}}, "structure": {"cell": {"a": 14.608, "b": 3.793, "c": 9.332, "beta": 117.42}, "sites": [["Au", "4i", 0.0508, 0, 0.4097], ["Au", "4i", 0.2389, 0, 0.8808], ["Au", "4i", 0.3576, 0, 0.7159], ["Au", "4i", 0.4218, 0, 0.1784], ["Sn", "4i", 0.3093, 0, 0.3711], ["Bi", "2a", 0, 0, 0]], "relaxed_in": "r²SCAN", "before_relaxation": {"source": "a calculated one from the Alexandria database", "space_group": "C2/m", "cell": {"a": 14.813, "b": 3.843, "c": 9.375, "beta": 117.36}, "sites": [["Au", "4i", 0.0489, 0, 0.4066], ["Au", "4i", 0.2371, 0, 0.8785], ["Au", "4i", 0.3597, 0, 0.7202], ["Au", "4i", 0.4206, 0, 0.1743], ["Sn", "4i", 0.3099, 0, 0.3741], ["Bi", "2a", 0, 0, 0]]}}, "notes_on_the_results": {"notes": ["Started from a learned potential's guess instead, DFT relaxes the crystal into another form, with space group C2/m and 21.07 Å³ per atom, which is 6 meV per atom lower, and which the energy above the hull doesn't count.", "Neighbours in that form: Au1 has 4 Sn (2 at 2.79 and 2 at 3.39 Å) and 5 Au (2 at 2.85, 2 at 2.89 and 1 at 2.92 Å). Au2 has 6 Au at 2.76 to 2.97 Å and 2 Bi at 3.03 Å. Au3 has 4 Au (1 at 2.79, 1 at 2.80 and 2 at 2.89 Å), 2 Sn at 2.82 Å and 2 Bi at 3.23 Å. Au4 has 1 Sn at 2.71 Å, 6 Au at 2.76 to 2.85 Å and 2 Bi at 3.61 Å [2 more Au at 3.56 Å]. Sn has 7 Au (5 at 2.71 to 2.82 and 2 at 3.39 Å). Bi has 12 Au (4 at 3.03, 4 at 3.23 and 4 at 3.61 Å) and 2 Bi at 3.56 Å. The shortest Sn–Sn distance is 3.56 Å.", "The other values and the later notes are of the crystal, and not of that form.", "No lower state came from starting with parallel spins."]}, "run_times": {"relaxation_and_ground_state": ["The learned potential PET-MAD, first guess at the structure, which DFT may not use (11 atoms): 15 s on 4 vCPUs (AMD EPYC).", "Our DFT code, r²SCAN single point, 4 runs (11 atoms): from 12 s (144 k-points, light settings) to 40 s (160 k-points, light settings) on 4 vCPUs (Intel Xeon), summing to 93 s.", "Our DFT code, r²SCAN single point, 6 runs (11 atoms): from 8 s (144 k-points, spin-polarised, light settings) to 30 s (160 k-points, spin-polarised, light settings) on 16 vCPUs, summing to 96 s.", "Our DFT code, r²SCAN relaxation, 5 runs (11 atoms): from 10 s (60 k-points, 5 steps) to 67 s (432 k-points, 5 steps) on 16 vCPUs, summing to 2.6 min.", "Our DFT code, r²SCAN single point with band energies (11 atoms, 225 k-points, bands at 270 k-points): 17 s on 16 vCPUs (AMD EPYC).", "Our DFT code, r²SCAN single point with density of states (11 atoms, 108 k-points, 864-point k-mesh for the density of states): 32 s on 16 vCPUs (Intel Xeon).", "Our DFT code, r²SCAN+SOC single point with density of states (11 atoms, 108 k-points, 864-point k-mesh for the density of states): 1.8 min on 16 vCPUs (Intel Xeon).", "Together these used 1.9 vCPU-hours."]}}